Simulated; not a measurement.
{"formula": "LiTiO2", "space_group": "P-1", "property": "band gap and magnetic moments under pressure", "method": {"name": "r²SCAN+U (U = 1.4 eV on Ti), from cells of slightly less and more volume with the shape and atoms relaxed, at 0 K", "program": "dft", "known_error": "In our tests of r²SCAN on nine mostly stiff crystals without moments, the gap's dE/d ln V was on average 1.0 eV from the measured one and its dE/dP 7 meV per GPa, though a soft crystal's error per GPa can be many times that, and those tests say nothing of a magnet's slopes."}, "notes": ["The remaining notes are on the crystal's structure and ground state.", "r²SCAN+U can choose the wrong magnetic order, or give one to a crystal that really has none.", "A U can give moments to a compound with one d electron that really has none, as it does the metal SrVO₃, and VO₂, whose ions really pair.", "With a U, an order of the d orbitals can distort a crystal far more than it really does."], "caution": "Some of these results are doubtful; see the notes after them.", "values": {"gap_slope_with_pressure_meV_per_GPa": null, "gap_slope_with_log_volume_eV": null, "least_direct_gap_slope_with_log_volume_eV": null, "log_moment_slope_with_log_volume": 0.38, "hydrostatic_bulk_modulus_GPa": 113}, "structure": {"cell": {"a": 5.967, "b": 5.972, "c": 5.989, "alpha": 90.05, "beta": 119.78, "gamma": 119.75}, "sites": [["Li", "1a", 0, 0, 0], ["Li", "1b", 0, 0, 0.5], ["Li", "1d", 0.5, 0, 0], ["Li", "1e", 0.5, 0.5, 0], ["Ti", "1c", 0, 0.5, 0], ["Ti", "1f", 0.5, 0, 0.5], ["Ti", "1g", 0, 0.5, 0.5], ["Ti", "1h", 0.5, 0.5, 0.5], ["O", "2i", 0.0051, 0.2691, 0.2418], ["O", "2i", 0.0093, 0.7362, 0.265], ["O", "2i", 0.494, 0.7564, 0.2624], ["O", "2i", 0.4946, 0.7386, 0.7313]], "relaxed_in": "r²SCAN+U (U = 1.4 eV on Ti)", "starting_structure": "a calculated one from the Materials Project"}, "ground_state": {"method": "r²SCAN+U", "program": "dft", "energy_above_hull_meV_per_atom": 23, "band_gap_eV": 0.64, "magnetic_order": "ferrimagnetic"}, "notes_on_the_results": {"notes": ["With 2% less and more volume (steps of 0.02 in ln V), and the shape and atoms relaxed, in the same magnetic order, the pressure changes by +2.36 and −2.16 GPa, which is a bulk modulus of 113 GPa. Each 1% of volume changes a by 0.38%, b by 0.37% and c by 0.26%, and the angles too.", "The r²SCAN+U gap changes by −54 meV when squeezed and by −5 meV when stretched. Those make no single slope. The squeezed side alone gives a dE/d ln V of 2.70 eV and the stretched side −0.23, and neither counts as a result.", "The least direct gap changes by +75 meV when squeezed and by −66 meV when stretched. Those make no single slope. The squeezed side alone gives a dE/d ln V of −3.77 eV and the stretched side −3.28, and neither counts as a result.", "The integral of the spin density's size, which is 0.25 μB per atom, changes by −0.74% when squeezed and by +0.79% when stretched, so d ln m/d ln V is 0.38. The net moment doesn't change.", "The remaining notes are on the crystal's structure and ground state.", "The crystal's structure is within 0.1 Å of space group I4_1/a.", "The crystal's relaxation began in space group Fd-3m with 16 atoms in the primitive cell, and didn't keep that symmetry.", "The crystal lies 23 meV per atom above another structure of this formula, one from the Materials Project in space group C2/c.", "Against the structure on which the magnetic orders were first compared, the lowest one's relaxation strains the crystal by up to 1.2% and shifts atoms by up to 0.08 Å."]}, "run_times": {"this_property": ["r²SCAN+U relaxation in a fixed cell, 11 runs (16 atoms, 288 k-points, spin-polarised): from 32 s (1 step) to 1.9 min (5 steps) on 16 vCPUs (AMD EPYC), summing to 14 min.", "r²SCAN+U single point with band energies, 3 runs (16 atoms, 288 k-points, spin-polarised): from 22 s to 36 s (both of those: bands at 122 k-points) on 16 vCPUs (AMD EPYC), summing to 87 s.", "Together these used 4.2 vCPU-hours."]}}